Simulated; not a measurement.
{"formula": "CaTiF5", "space_group": "P2_1/c", "property": "Bader charges", "method": {"name": "r²SCAN+U (U = 1.4 eV on Ti), with Bader's analysis of the density", "program": "our DFT code", "known_error": "In our tests on over 100 crystals, our DFT code's and VASP's mean charges of an element differed by 0.01 e in the median, and by about 0.3 e at most, in perchlorates, where our DFT code's match a calculation with all the electrons."}, "notes": ["A Bader charge is not an oxidation state: in a salt it's usually smaller, and in an alloy it also counts how the atoms share the space.", "Our own script averages the atoms' charges, and gives any maximum of the density on a bond between two like atoms of a non-metal or metalloid to those atoms.", "The remaining notes are on the crystal's structure and ground state.", "In our tests on five chlorides and bromides, the gap in r²SCAN with a U was up to 1.5 eV too narrow. We have tested no fluoride, whose gap may be several eV too narrow.", "r²SCAN+U can choose the wrong magnetic order, or give one to a crystal that really has none.", "A U can give moments to a compound with one d electron that really has none, as it does the metal SrVO₃, and VO₂, whose ions really pair."], "caution": "The crystal's structure or ground state is in some doubt; see the notes after the results.", "values": {"mean_charges_e": {"Ca": 1.71, "Ti": 2.22, "F": -0.79}, "mean_basin_volumes_Å3": {"Ca": 11.8, "Ti": 8.2, "F": 16.4}}, "structure": {"cell": {"a": 5.611, "b": 10.139, "c": 7.669, "beta": 109.6}, "sites": [["Ca", "4e", 0.0307, 0.0197, 0.2563], ["Ti", "4e", 0.395, 0.2464, 0.6005], ["F", "4e", 0.1069, 0.1174, 0.558], ["F", "4e", 0.1416, 0.1128, 0.0008], ["F", "4e", 0.3149, 0.6401, 0.3542], ["F", "4e", 0.3421, 0.1933, 0.3361], ["F", "4e", 0.3749, 0.6043, 0.8068]], "relaxed_in": "r²SCAN+U (U = 1.4 eV on Ti)", "starting_structure": "a calculated one from the Alexandria database"}, "ground_state": {"method": "r²SCAN+U", "program": "our DFT code", "energy_above_hull_meV_per_atom": 14, "magnetic_order": "ferromagnetic", "kind_of_order_is_decided_in_this_method": false}, "notes_on_the_results": {"notes": ["The remaining notes are on the crystal's structure and ground state.", "Another structure of this formula, a measured one (COD 1545629) in space group C2/c, lies 14 meV per atom below the crystal.", "The magnetic order is undecided, since the lowest states are too close to rank with confidence."]}, "run_times": {"this_property": ["Our DFT code, r²SCAN+U single point with Bader charges (28 atoms, 108 k-points, spin-polarised): 64 s on 16 vCPUs (AMD EPYC)."]}}